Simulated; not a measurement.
{"material": "A free film of monoclinic (P2₁/c) HfO2 with (-111) faces, 5 layers of cations thick, at its crystal's own lattice, with 1 × (O replaced by 2 F) on each face of the cell", "series": ["A free film of monoclinic (P2₁/c) HfO2 with (-111) faces, 5 layers of cations thick, at its crystal's own lattice, with both faces ended alike. What changes is the ending.", "A free film of a compound in the phase monoclinic (P2₁/c) with (-111) faces, 5 layers of cations thick, at its crystal's own lattice, with 1 × (O replaced by 2 F) on each face of the cell. What changes is the compound.", "A free film of monoclinic (P2₁/c) HfO2 with (-111) faces, 5 layers of cations thick, at its crystal's own lattice, with n × (O replaced by 2 F) on each face of the cell. What changes is the number n.", "A free film of HfO2 with faces that come from the fluorite cube's {111}, 5 layers of cations thick, at its crystal's own lattice, with 1 × (O replaced by 2 F) on each face of the cell. What changes is the phase and its face."], "method": "Plane-wave PAW DFT in VASP 6.6.1, with static nuclei and a 600 eV cutoff, on a neutral periodic film of Hf20O38F4 with 14 Å of vacuum and a dipole correction. It was cut from the crystal's r²SCAN+rVV10 structure (indexed on a cell of 5.087, 5.183 and 5.249 Å at 90.0°, 99.3° and 90.0°), with a face of 6.693 × 7.262 Å at 63.7°. Energies are on a 1×2 k-mesh that is shifted off Γ. Levels are on a 2×2 one with Γ, which can miss a band's edge, and so are HSE06's energies, as differences from r²SCAN+rVV10's. One-shot HSE06 is HSE06's energy and levels on r²SCAN+rVV10's orbitals, without self-consistency. There is no vibrational energy, substrate or electrode. The learned potential PET-MAD, with an electrostatic term of ours, relaxed 429 arrangements of a face on 1 cut of the crystal, with the inside held, and then 42 whole films. With its steps, r²SCAN+rVV10 relaxed 3 structures, and this is the lowest that keeps the phase. The others ended +0.12 and +0.22 eV from it. No larger cell was searched, and no other phase unless the film fell into it. Every atom was free, with no symmetry. The other functionals' values are single points on that structure and on its crystal's. By our own marks, a film keeps its phase if at most a twentieth of its middle layers' bonds break, as few are new, and as vectors they lie within 0.42 Å of the crystal's on average. A bond that moves by over 1.2 Å counts as broken.", "known_errors": ["We have no measured energy for this sort of ending.", "The crystals' ionisation energies in HSE06, one-shot or self-consistent, against 9 from photoemission on oxides and GaN: 7% off on average (our mark is 10%), and 3 are too large in size; the changes between them are 71% off (mark 50%), and 24 of 27 go the right way. This missed our marks.", "A search with twice the effort, from another seed, found a lower form, by over 0.02 J/m², in 3 of 34 films with an ending or moved ions that keep their phase. The largest gain was 0.09 J/m², or 8% of their mean surface energy.", "The records give the forms so found, but a film with no such start may have missed as much.", "In PBEsol, Quantum ESPRESSO's energies for each area differ from VASP's by 1.1% on average, in 82 of our bare films.", "On average over the 348 of our bare HfO2 films that had both, one-shot HSE06 differs from self-consistent HSE06 by 0.3% in the energy for each area, +0.05 eV (+0.6%) in the ionisation energy and +0.13 eV (+2.5%) in the gap.", "Another code, our DFT code, with its own PAW files, puts the polar, antipolar and tetragonal crystals' r²SCAN+rVV10 energies over the monoclinic's within 2.1 meV per cation of VASP's, and within 3.5%."], "thickness_at_the_crystal's_density_nm": 1.57, "r²SCAN+rVV10_phase": "Of the 50 bonds that its middle has as cut, it has broken 0, and it has made 0 new. As vectors they lie 0.02 Å from the crystal's. The coordination there is 6.7. So it keeps its phase.", "energies": {"about": "The film's energy over that of its crystal and the gases, for the area of its two faces, so it's their mean. The cell takes up 4 HF and gives off 2 H2O, as free molecules at 0 K.", "surface_energy_J_per_m2": {"r²SCAN+rVV10": 0.545, "r²SCAN": 0.347, "PBEsol": 0.35, "LDA": 0.453, "one-shot HSE06": 0.316, "spread_as_percent_of_the_main_value": 42}, "the_compound's_usual_phase": "monoclinic (P2₁/c)", "the_film's_energy_over_that_phase's_crystal_and_the_gases_meV_per_cation": {"r²SCAN+rVV10": 148.2, "r²SCAN": 94.3, "PBEsol": 95.2, "LDA": 123.2, "one-shot HSE06": 85.8}, "coverage": "2.30 × (O replaced by 2 F) per nm²", "energy_of_the_change_from_the_bare_film_eV": {"for": "each (O replaced by 2 F)", "r²SCAN+rVV10": -2.609, "r²SCAN": -2.49, "PBEsol": -2.252, "LDA": -2.565, "one-shot HSE06": -2.214, "methods_agree_on_the_sign": "yes"}}, "r²SCAN+rVV10_stress": {"about": "The film's stress beyond its crystal's, as the mean of its two faces. It's positive where a face would shrink, and x is along the cell's first axis.", "surface_stress_N_per_m": {"xx": 3.08, "yy": 3.47, "xy": -0.42}}, "levels_eV": {"the_top's_vacuum_over_the_bottom's": {"r²SCAN+rVV10": 0.0, "r²SCAN": 0.0, "PBEsol": 0.0, "LDA": 0.0}, "about_the_edges": "Against the vacuum beside each face. The film's own edges are its last filled and first empty levels, wherever in the film they lie. The crystal's edges are those of the bulk, placed by the mean potential at the middle layers' cations, so they leave out surface states and confinement.", "the_film's_own_edges": {"r²SCAN+rVV10": {"top": {"ionisation_energy": 7.45, "electron_affinity": 2.75}, "bottom": {"ionisation_energy": 7.45, "electron_affinity": 2.75}, "gap": 4.7}, "one-shot HSE06": {"top": {"ionisation_energy": 8.19, "electron_affinity": 2.29}, "bottom": {"ionisation_energy": 8.19, "electron_affinity": 2.29}, "gap": 5.9}}, "the_crystal's_edges": {"r²SCAN+rVV10": {"top": {"ionisation_energy": 7.4, "electron_affinity": 2.84}, "bottom": {"ionisation_energy": 7.4, "electron_affinity": 2.84}, "gap": 4.56}, "one-shot HSE06": {"top": {"ionisation_energy": 8.14, "electron_affinity": 2.38}, "bottom": {"ionisation_energy": 8.13, "electron_affinity": 2.38}, "gap": 5.75}}, "change_in_the_crystal's_ionisation_energy_from_the_bare_film_as_the_faces'_mean": {"r²SCAN+rVV10": 0.12, "one-shot HSE06": 0.11, "methods_agree_on_the_sign": "yes"}}, "r²SCAN+rVV10_structure": {"about": "Coordinations are Hoppe's effective ones, with their weighted bond lengths. An anion's charge is Bader's, with its hydrogens'. A face's anions are those down to 1.2 Å under its outer layer of cations.", "space_group_within_0.05_A": "P-1", "its_cut_leaves_two_like_faces": true, "the_crystal": {"coordination": 6.8, "bond_A": 2.125, "bader_charge_e": 2.65, "anions": ["4 O on 3 cations at 2.08 Å, -1.30 e", "4 O on 4 cations at 2.19 Å, -1.35 e"]}, "layers_of_cations_from_the_top": {"coordination": [6.3, 6.8, 6.7, 6.8, 6.3], "bond_A": [2.117, 2.126, 2.125, 2.126, 2.117], "bader_charge_e": [2.67, 2.66, 2.65, 2.66, 2.67]}, "spacings_between_them_A": [3.119, 3.136, 3.136, 3.119], "their_changes_from_the_crystal's_percent": [-0.5, 0.0, 0.0, -0.5], "each_face's_anions_and_any_foreign_ones_inside": {"top": ["1 F on 1 cation at 2.04 Å, -0.77 e", "1 F on 2 cations at 2.13 Å, -0.76 e", "5 O on 3 cations at 2.12 Å, -1.30 e", "2 O on 4 cations at 2.17 Å, -1.34 e"], "bottom": ["1 F on 1 cation at 2.04 Å, -0.77 e", "1 F on 2 cations at 2.13 Å, -0.76 e", "5 O on 3 cations at 2.12 Å, -1.30 e", "2 O on 4 cations at 2.17 Å, -1.34 e"]}, "cell_A": [[6.693, 0.0, 0.0], [3.221, 6.509, 0.0], [0.0, 0.0, 29.6]], "fractional_positions": {"F": "0.3521 0.9585 0.7630; 0.7912 0.2136 0.7543; 0.9342 0.6627 0.2457; 0.3725 0.9173 0.2370", "O": "0.1581 0.3521 0.7362; 0.7220 0.8742 0.7290; 0.3954 0.5324 0.7272; 0.1150 0.8955 0.7008; 0.7970 0.5369 0.6896; 0.3585 0.0708 0.6792; 0.6950 0.2079 0.6708; 0.1016 0.5848 0.6473; 0.4550 0.7135 0.6359; 0.0101 0.2374 0.6288; 0.6970 0.8854 0.6142; 0.4177 0.2600 0.5963; 0.1011 0.9076 0.5841; 0.6601 0.4332 0.5767; 0.0149 0.5592 0.5642; 0.4070 0.9478 0.5417; 0.7598 0.0786 0.5294; 0.3185 0.6040 0.5218; 0.0015 0.2515 0.5087; 0.7239 0.6246 0.4913; 0.4070 0.2721 0.4782; 0.9657 0.7974 0.4706; 0.3186 0.9282 0.4583; 0.7106 0.3169 0.4358; 0.0655 0.4429 0.4233; 0.6244 0.9685 0.4159; 0.3079 0.6160 0.4037; 0.0286 0.9907 0.3858; 0.7154 0.6387 0.3712; 0.2705 0.1626 0.3641; 0.6239 0.2912 0.3527; 0.0304 0.6682 0.3292; 0.3670 0.8053 0.3208; 0.9284 0.3393 0.3104; 0.6102 0.9806 0.2991; 0.3298 0.3438 0.2728; 0.0032 0.0020 0.2711; 0.5673 0.5240 0.2638", "Hf": "0.5100 0.1967 0.7230; 0.0401 0.6536 0.7122; 0.4737 0.7639 0.7093; 0.0038 0.2056 0.7009; 0.8134 0.5732 0.6178; 0.3393 0.0218 0.6085; 0.7713 0.1245 0.6038; 0.3005 0.5722 0.5937; 0.1204 0.9395 0.5116; 0.6469 0.3859 0.5028; 0.0785 0.4902 0.4973; 0.6051 0.9366 0.4884; 0.4250 0.3039 0.4063; 0.9542 0.7515 0.3962; 0.3862 0.8543 0.3915; 0.9121 0.3029 0.3822; 0.7217 0.6705 0.2991; 0.2517 0.1123 0.2907; 0.6851 0.2226 0.2878; 0.2154 0.6797 0.2770"}}, "run_times": ["a crystal's r²SCAN+rVV10 relaxation in VASP, with steps from PET-MAD (12 atoms): 473 s on 16 vCPUs (AMD EPYC).", "a search of the faces with the learned potential PET-MAD, 5 runs (60 to 62 atoms): 154 to 301 s each on 16 vCPUs (AMD EPYC, Intel Xeon).", "a film's r²SCAN+rVV10 relaxation in VASP, with steps from PET-MAD, 4 runs (60 to 62 atoms): 829 to 1,288 s each on 16 vCPUs (AMD EPYC).", "relaxations with the learned potential PET-MAD, 2 runs (60 to 62 atoms): 38 to 51 s each on 8 vCPUs (AMD EPYC, Intel Xeon).", "a film's single points in VASP, in r²SCAN+rVV10, r²SCAN, PBEsol and the LDA, with Bader's charges by critic2, 2 runs (60 to 62 atoms): 738 to 938 s each on 16 vCPUs (AMD EPYC).", "a film's one-shot HSE06 single point in VASP, after one in r²SCAN+rVV10, 2 runs (60 to 62 atoms): 966 to 1,295 s each on 16 vCPUs (AMD EPYC).", "a crystal's single points in VASP, in r²SCAN+rVV10, r²SCAN, PBEsol and the LDA, with Bader's charges by critic2 (12 atoms): 213 s on 8 vCPUs (AMD EPYC).", "a crystal's one-shot HSE06 single point in VASP, after one in r²SCAN+rVV10, 2 runs (12 atoms): 135 to 283 s each on 8 vCPUs (AMD EPYC).", "a crystal's single points in VASP, in r²SCAN+rVV10, r²SCAN, PBEsol and the LDA, with Bader's charges by critic2 (12 atoms): 176 s on 16 vCPUs (AMD EPYC).", "a molecule's r²SCAN+rVV10 relaxation in VASP, and its single points in the other functionals, 2 runs (2 to 3 atoms): 457 to 496 s each on 16 vCPUs (AMD EPYC)."]}